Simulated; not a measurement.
{"formula": "GdCuS2", "space_group": "P2_1/c", "property": "effective masses", "method": {"name": "r²SCAN without spin–orbit coupling or phonons, as the bare bands' conductivity masses, averaged over each edge's carriers at 300 K", "program": "The DFT code and BoltzTraP2 26.3.1", "known_error": "We have no test on magnets, whose masses depend strongly on the functional."}, "notes": ["A carrier's mass is the harmonic mean over directions.", "The distance to the next band is the least at one k-point, among the states within 0.1 eV of the edge.", "Spin–orbit coupling on its heavy atoms can change the masses markedly.", "The moments are held in their order, which a real crystal may have lost at 300 K. Another order, even of nearly the same energy, can halve or double a heavy mass.", "The remaining notes are on the crystal's structure and ground state.", "The gap in r²SCAN is typically 20 to 30% too narrow, by our tests.", "r²SCAN can choose the wrong magnetic order, or give one to a crystal that really has none."], "caution": "The crystal's structure or ground state is in some doubt; see the notes after the results.", "values": {"electron_mass_mₑ": 0.74, "electron_masses_by_direction_mₑ": {"along b": 0.57, "at 20° from the normal to the ab plane": 0.58, "at 20° from a": 1.8}, "electron_density_of_states_mass_mₑ": 0.74, "effective_density_of_conduction_states_at_300_K_per_cm3": 1.6e+19, "conduction_bottom_at": "Γ", "distance_to_the_next_conduction_band_of_its_spin_eV": 0.33, "hole_mass_mₑ": 0.72, "hole_masses_by_direction_mₑ": {"at 7° from [101]": 0.35, "at 10° from [10−1]": 1.3, "along b": 1.9}, "hole_density_of_states_mass_mₑ": 0.95, "effective_density_of_valence_states_at_300_K_per_cm3": 2.3e+19, "valence_top_at": "Γ", "distance_to_the_next_valence_band_of_its_spin_eV": 0.02}, "structure": {"cell": {"a": 6.417, "b": 7.047, "c": 6.761, "beta": 97.59}, "sites": [["Gd", "4e", 0.1924, 0.0505, 0.3019], ["Cu", "4e", 0.4188, 0.6579, 0.4464], ["S", "4e", 0.0789, 0.7268, 0.4975], ["S", "4e", 0.412, 0.1153, 0.7209]], "relaxed_in": "r²SCAN", "starting_structure": "a measured one from the Crystallography Open Database"}, "ground_state": {"method": "r²SCAN", "program": "dft", "energy_above_hull_meV_per_atom": 0, "magnetic_order": "antiferromagnetic", "kind_of_order_is_decided_in_this_method": false}, "notes_on_the_results": {"notes": ["The remaining notes are on the crystal's structure and ground state.", "Learned potentials relaxed some other structures of this formula and put them higher, and DFT didn't calculate them, so one may still be lower.", "The magnetic order is undecided, since the lowest states are too close to rank with confidence.", "The gap depends on the order: in r²SCAN and on the same k-points, another state, with a net moment of 3.5 μB per formula unit, has a gap that is 0.09 eV narrower."]}, "run_times": {"this_property": ["r²SCAN single point with band energies, 5 runs (16 atoms, 126 k-points, spin-polarised): from 37 s (bands at 85 k-points) to 61 s (bands at 289 k-points) on 16 vCPUs (AMD EPYC), summing to 4.4 min.", "BoltzTraP2, band interpolation and Boltzmann transport (16 atoms, 18 bands, 609 irreducible k-points): 11 s on 4 vCPUs (Intel Xeon).", "Together these used 71 vCPU-minutes."]}}